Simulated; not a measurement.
{"formula": "NpOsPN", "space_group": "P4/nmm", "property": "relaxed structure and formation energy", "method": {"name": "r²SCAN", "program": "dft", "known_error": "On compounds of Pa to Cm in our tests, with or without rVV10, it missed over 50 measured formation enthalpies by 0.07 to 0.08 eV per atom and 147 volumes by 2.2% on average."}, "notes": ["A learned potential took the relaxation's first steps, and DFT finished it. No distortion of lower symmetry was looked for, except any that an order of spins or orbitals brings, so the crystal may be unstable against one.", "The values with spin–orbit coupling rest on a further run, with no atom moved and the spins started along c. All the others leave it out. With Pa to Cm we haven't tested the coupling's effect on the formation energy against measurement, and it can differ much between functionals and between programs.", "The hull is built from a list of measured and predicted phases of these elements, in the same method. Most of those were relaxed by a learned potential and then loosely by DFT, which in a few left the potential's cell as it was.", "In our tests the cohesive energies of 22 transition metals missed by 0.4 eV per atom on average, and a compound carries its elements' errors in proportion.", "In our tests the cohesive energies of Th to Cm missed by up to 1 eV per atom.", "The states at the Fermi level are averaged over about 0.1 eV.", "Our list of phases has no other structure of this formula, so none was compared.", "A partly filled 5f shell has several states in r²SCAN, and a calculation can end in one that is up to 0.1 eV per atom above the lowest, with another gap and another ranking of the magnetic orders. In our tests, r²SCAN's volumes for metals with moments on uranium, plutonium or americium ran from 6% too small to 15% too large.", "The moments on neptunium are the spins alone, without the orbital moment, which opposes the spin and is usually as large or larger. The real moments on neptunium, and their order, may be quite different, and in many such metals they vanish.", "Neptunium has no stable isotope, so this crystal is radioactive.", "DFT can miss strong correlation in the 5f bands of neptunium, so the real states at the Fermi level may be quite different.", "r²SCAN can give a metal moments that are too large, or that the real one lacks, and can choose the wrong order."], "structure": {"origin_choice": 2, "cell": {"a": 3.991, "c": 7.949}, "sites": [["Np", "2c", 0.25, 0.25, 0.365], ["Os", "2a", 0.75, 0.25, 0], ["P", "2c", 0.25, 0.25, 0.8509], ["N", "2b", 0.75, 0.25, 0.5]], "relaxed_in": "r²SCAN", "before_relaxation": {"source": "a calculated one from the Alexandria database", "left_out_as_compressed": true, "compared_with": "the relaxed cell, which is over 3% larger"}}, "values": {"formation_energy_eV_per_atom": -1.092, "energy_above_hull_meV_per_atom": 0, "cohesive_energy_eV_per_atom": 6.26, "band_gap_eV": 0.0, "states_at_fermi_level_per_eV_per_atom": 0.56, "unenhanced_sommerfeld_coefficient_mJ_per_K2_per_mol_of_atoms": 1.31, "density_g_per_cm3": 12.39, "volume_Å3_per_atom": 15.82, "magnetic_order": "ferromagnetic", "kind_of_order_is_decided_in_this_method": true, "net_moment_μB_per_formula_unit": 2.89, "formation_energy_with_spin_orbit_eV_per_atom": -1.085, "band_gap_with_spin_orbit_eV": 0.0, "states_at_fermi_level_with_spin_orbit_per_eV_per_atom": 0.6, "dimensions_of_bonding": 3, "is_polar": false, "nearest_neighbours_Å": {"Np–N": 2.27, "Os–P": 2.32}, "neighbours": {"Np": "4 N at 2.27 Å, 4 P at 3.30 Å, 4 Os at 3.52 Å and 4 Np at 3.55 Å [1 more P at 3.86 Å]", "Os": "4 P at 2.32 Å and 4 Os at 2.82 Å [OsP₄ tetrahedron, angles 105 to 119°]", "P": "4 Os at 2.32 Å and 4 Np at 3.30 Å", "N": "4 Np at 2.27 Å"}, "lowest_mixture_of_other_formulas": [{"formula": "Np2N3", "space_group": "Ia-3", "share_of_atoms": 0.417, "formation_energy_eV_per_atom": -1.549, "structure_is_from": "the Materials Project"}, {"formula": "OsP2", "space_group": "Pnnm", "share_of_atoms": 0.25, "formation_energy_eV_per_atom": -0.607, "structure_is_from": "the Materials Project"}, {"formula": "NpP", "space_group": "Fm-3m", "share_of_atoms": 0.167, "formation_energy_eV_per_atom": -1.476, "structure_is_from": "the Materials Project"}, {"formula": "Os", "share_of_atoms": 0.167}], "energy_above_that_mixture_meV_per_atom": -49}, "notes_on_the_results": {"notes": ["Through its 4 P and 4 N, Np shares faces with 4 Np, edges with 4 Np and 4 Os, and corners with 4 Np and 8 Os. Through its 4 P, Os shares edges with 4 Np and 4 Os, and corners with 8 Np and 4 Os (Os–P–Os 119°).", "The formation energy is relative to α-Np, hcp Os, black P (measured enthalpies usually start from red P or else from white P, which lies higher) and N₂ molecules.", "The relaxed crystal is itself among the listed phases, one from Alexandria."]}, "run_times": {"relaxation_and_ground_state": ["The learned potential PET-OMat, first guess at the structure, which DFT may not use (8 atoms): 9 s on 4 vCPUs (AMD EPYC).", "r²SCAN single point, 6 runs (8 atoms): from 8 s (64 k-points, spin-polarised) to 44 s (810 k-points, spin-polarised) on 4 vCPUs (AMD EPYC), summing to 2.3 min.", "r²SCAN single point, 8 runs (spin-polarised): from 9 s (16 atoms, 196 k-points, light settings) to 4.9 min (32 atoms, 256 k-points) on 16 vCPUs, summing to 10 min.", "r²SCAN relaxation, 3 runs (spin-polarised): from 61 s (8 atoms, 300 k-points, 8 steps) to 9.8 min (32 atoms, 80 k-points, 9 steps) on 16 vCPUs, summing to 12 min.", "r²SCAN single point with band energies (8 atoms, 1,024 k-points, bands at 178 k-points, spin-polarised): 73 s on 16 vCPUs (Intel Xeon).", "r²SCAN single point with density of states (8 atoms, 144 k-points, 1,152-point k-mesh for the density of states, spin-polarised): 15 s on 16 vCPUs (Intel Xeon).", "r²SCAN+SOC single point with density of states (8 atoms, 144 k-points, 1,152-point k-mesh for the density of states): 92 s on 16 vCPUs (Intel Xeon).", "Together these used 6.8 vCPU-hours."]}}